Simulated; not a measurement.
{"what": "the As 3d XPS line at a defect", "defect": "a dangling bond on As, backed by two Ga and one Al", "place": "1.0 Å into the GaAs from interface 2, the lower As-terminated (001) face of GaAs under Al₂O₃", "stack": "Al₂O₃ on As-terminated GaAs(001)", "series": ["XPS lines: the dangling bonds of one stack, in a stack of Al₂O₃ on As-terminated GaAs(001)"], "model": "The clean cell has 242 atoms and is 11.3 × 11.3 Å in the plane. It repeats 19 Å of GaAs and 12 Å of amorphous Al₂O₃, with no vacuum. The cell is a periodic stack of 19 Å of GaAs(001), at its own r²SCAN lattice in the plane, and 12 Å of amorphous Al₂O₃, of about 3.1 g/cm³. The channel's two faces have 12 As–Al and 4 As–H bonds, and 4 As–As between their own atoms. The film has just enough oxygen to close every shell. The learned potentials NEP89 and PET-MAD melted the film and cooled it over about 110 ps, with restraints that kept the faces' chosen bonds, the layers and a small dipole, and kept it from crystallising. It was chosen from several such quenches for a clean gap and a weak field in the channel, in r²SCAN. r²SCAN made and undid 24 defects in it, to let it settle, and relaxed its atoms and its period. A real interface has many local structures, and this is only one model. Its faces' As was allowed to bond to the film's metal but not to O, which sets a large dipole. Eight As atoms there are threefold. In HSE06 the film's bands, and probably its defects' levels with them, lie 1.0 eV lower against the channel than on a cation-terminated (001) face, and the barrier for electrons is 0.4 eV in place of 1.4. Measured barriers are nearer the latter.", "method": "XPS binding energies by ΔSCF in VASP 6.6.1, with plane waves to 420 eV and PAW potentials, in the screened hybrid HSE06, the meta-GGA r²SCAN and the GGA PBEsol, each self-consistent. A binding energy is the total energy with one core electron taken from one atom, less the ground state's, with the atoms held. The valence electrons relax about the hole. The hole is spherical and has no spin, and the other core electrons are frozen, so there are no multiplets, spin–orbit splittings, satellites or widths. The structures were relaxed beforehand in our DFT code's HSE06. The runs have the one k-point (¼, ¼, ¼). The electron leaves the cell, and the hole's periodic images are removed by this study's own solution of Komsa and Pasquarello's model, with the layers' calculated optical permittivities. That leaves a lone hole at its nearest interface, with the thick layer on each side going on for ever, and with any layer of under 8.5 Å between them as it is. No layer has free carriers. The defect has the lowest form that a search found near its site, from starts that were built by rule or proposed by learned potentials. It's named as it was built, and its bonds show what it became. Only a few of the added and near atoms have a hole. Most near ones were picked for a bond to an added atom or for the largest change of their potential in our DFT code, so they aren't typical. Each charge has the spin that a search for lower electronic states found in our DFT code, and keeps it with the hole. Of the charges that stayed at the defect, those given are up to three that HSE06 has lowest as the Fermi level crosses the gap of GaAs, with the one at its top, and the neutral one of a bare O vacancy. None under −4 was tried, and those over +4 only for some impurities and added protons. The defect's own images are removed by that model too, with static permittivities, and its cell is lined up with the clean stack at the far atoms. The PAW files are Al_GW, As_GW, Ga_d, H and O. VASP's warning from BRMIX comes once, as a charged cell's run starts from neutral atoms' densities, and is harmless there. Where mixing didn't settle, a run went on by direct minimisation, and any error from FEXCP is that first try's.", "known_errors": "Against measurements, this study's HSE06 values (r²SCAN's at metals) were off on average by 0.32 eV (28.4%) in 55 shifts of atoms at interfaces or defects (with the right sign in 50 of the 51 of 0.3 eV or more), 0.33 eV (12.1%) in 16 shifts between layers (with the right sign in 16 of the 16 of 0.3 eV or more) and 0.42 eV (42% of a typical shift of 1 eV) in 38 lines counted from another element's or from a metal's Fermi level. Our marks are 25% with nine right signs in ten for each of the first two groups, and 0.5 eV for the third. By those, the first misses. Without GeO₂'s values, whose miss led us to change Ge's PAW file, the first group was 0.29 eV (26.6%) off, and the first misses. 49 more measured values have no calculated one. A measured peak's assignment to a bonding is itself often inferred, and some were measured on another shell, as Ga's and Ge's 3d. Of the shifts in the first two groups, As's 2 were 0.53 eV (54%) off. As a test of the frozen core, HSE06's shifts between gas molecules were set against all-electron ΔSCF in PySCF: As 3d was, in one shift, 0.16 eV (4%) too large. In r²SCAN, a cell of twice the area moved six shifts in three clean stacks by up to 0.04 eV (4% of a shift of 1 eV), and a 4 × 4 mesh of k-points by up to 0.01. A shift between two layers includes this model's interface dipole. Its error can only be judged from the band offsets, which have the functional's own error too. In our DFT code's HSE06 its barrier for holes from GaAs into amorphous Al₂O₃, as a mean over its interfaces, is 1.01 eV (36%) over the median of 3 laboratories' measurements, which span 0.7 eV. Over this study's defects the size checks average 0.02, 0.03 and 0.07 eV at charges 0, ±1 and ±2 (about 9, 3 and 6% of the initial-state changes), though far-reaching forms have none. At ±3 and ±4, where few have one, the correction for the defect's images averages 0.4 eV (25%). No higher charge has one, so those are the least sure. ", "conventions": "A shift is positive where the binding energy is higher, and counts from a layer's mean line in the clean stack: As 3d from that of the GaAs. A mean line is that of the layer's regular inner atoms, with their mean initial state and the mean screening of up to three of them. A shift's initial-state part is that of the core's Kohn–Sham level in the ground state, and its final-state part is the rest, which comes from how the hole is screened. Each binding energy is calculated as a difference from the same line in a gas. A shift uses no measured value. The valence edge of GaAs is its bulk's, at the layer's middle in the clean stack, in each functional's own bands, and a crystal's includes spin–orbit coupling. Its distance from this cell's last filled level is our DFT code's, with r²SCAN's for PBEsol. A measurement from the Fermi level is higher by that level's height over the edge. An IAO charge is an atom's charge in our DFT code's intrinsic atomic orbitals, in HSE06, without the hole. Atoms keep their numbers in the clean stack. A depth counts from the plane that divides two layers, which an interface's own atoms can lie on either side of. Interface 1 is the upper As-terminated (001) face of GaAs under Al₂O₃. Interface 2 is the lower As-terminated (001) face of GaAs under Al₂O₃. Added atoms follow the last. A change is an atom's binding energy with the defect, less its own in the clean stack. Places in Å count from the defect's centre, with z across the layers. A size check is what a cell of twice the area, relaxed again, would add to a line's initial-state part, going by the potential at that atom in our DFT code's HSE06. The values don't include it.", "mean_lines_of_the_clean_stack": [{"line": "As 3d", "layer": "GaAs", "inner_atoms": 40, "of_which_a_hole_counts_in_the_mean": 1, "shift_eV": "the zero", "As 3d binding energy from the valence edge of GaAs, less that of gaseous AsH₃ from the vacuum, eV": {"HSE06": -8.4, "r²SCAN": -8.28, "PBEsol": -7.96}, "standard_deviation_of_their_initial_state_shifts_in_PBEsol_eV": 0.05, "slope_of_the_layer's_initial_state_shifts_along_z_in_PBEsol_eV_per_nm": -0.04, "part of the line that is screening by the other layers, in the continuum model, eV": 0.02}], "the_same_atoms_in_the_clean_stack": [{"atom": "As3", "place": "1.0 Å into the GaAs from interface 2", "bonds_angstrom": {"H107": 1.52, "Ga11": 2.437, "Ga12": 2.476, "Al184": 2.785}, "iao_charge": -0.13, "As 3d shift, eV": {"HSE06": -0.01, "r²SCAN": -0.01, "PBEsol": -0.09}, "parts_of_PBEsol's_shift_eV": {"initial_state": -0.36, "final_state": 0.27}}, {"atom": "As6", "place": "0.7 Å into the GaAs from interface 2", "bonds_angstrom": {"Ga9": 2.402, "Ga16": 2.497, "Al180": 2.603}, "bond_angles_degrees": [101, 114, 123], "iao_charge": -0.33, "As 3d shift, eV": {"HSE06": -0.73, "r²SCAN": -0.73, "PBEsol": -0.69}, "parts_of_PBEsol's_shift_eV": {"initial_state": -0.67, "final_state": -0.02}}], "with_the_defect": [{"charge": "+1", "net_spin_moment_mu_B": 0, "Fermi levels at which our DFT code's HSE06 has it lowest of the charges that stayed at the defect, in eV over the valence edge of GaAs where that layer comes nearest, in a gap of 1.25 eV": [0.0, 1.08], "place": "1.0 Å into the GaAs from interface 2", "new_bonds_angstrom": {"As3–As6": 2.48}, "atoms_with_a_hole": [{"atom": "As3", "which": "0.0 Å from the defect's centre", "place": "1.0 Å into the GaAs from interface 2", "bonds_angstrom": {"As6": 2.483, "Ga11": 2.491, "Ga12": 2.519, "Al184": 2.774}, "iao_charge": -0.08, "As 3d shift, eV": {"HSE06": 0.46, "r²SCAN": 0.41, "PBEsol": 0.31}, "parts_of_PBEsol's_shift_eV": {"initial_state": 0.32, "final_state": -0.01}, "change_eV": {"HSE06": 0.47, "r²SCAN": 0.41, "PBEsol": 0.4}, "parts_of_PBEsol's_change_eV": {"initial_state": 0.68, "final_state": -0.28}, "size_check_eV": -0.01}, {"atom": "As6", "which": "2.5 Å from the defect's centre", "place": "0.9 Å into the GaAs from interface 2", "bonds_angstrom": {"As3": 2.483, "Ga9": 2.494, "Ga16": 2.57, "Al180": 2.719}, "iao_charge": -0.06, "As 3d shift, eV": {"HSE06": 0.6, "r²SCAN": 0.54, "PBEsol": 0.43}, "parts_of_PBEsol's_shift_eV": {"initial_state": 0.47, "final_state": -0.04}, "change_eV": {"HSE06": 1.32, "r²SCAN": 1.27, "PBEsol": 1.12}, "parts_of_PBEsol's_change_eV": {"initial_state": 1.14, "final_state": -0.02}, "size_check_eV": 0.0}], "near_atoms_angstrom": {"As3": [0.0, 0.0, 0.0], "As6": [-1.7, -1.81, -0.02], "Ga11": [-0.83, 1.79, 1.52], "Ga12": [1.83, -0.97, 1.44], "Al184": [0.36, -0.11, -2.75], "O196": [0.39, -1.95, -2.56], "O125": [2.21, 0.06, -2.49], "O215": [-1.48, -0.34, -3.07], "O208": [0.34, 1.77, -2.92], "Al180": [-1.46, -2.28, -2.69], "As24": [-2.31, 0.56, 3.01], "As17": [0.57, -2.33, 3.03], "As2": [2.8, -2.68, 0.01], "Ga16": [-3.59, -0.71, 1.32], "Ga9": [-0.82, -3.62, 1.46], "Al154": [3.22, -1.36, -1.99], "Al221": [2.27, 1.86, -2.87]}, "PBEsol's initial-state changes of the near atoms' lines, with no hole, eV": {"As3 3d": 0.68, "As6 3d": 1.14, "Ga11 2p": 0.26, "Ga12 2p": 0.23, "Al184 2p": 0.2, "O196 1s": 0.19, "O125 1s": 0.21, "O215 1s": 0.31, "O208 1s": 0.23, "Al180 2p": 0.33, "As24 3d": 0.17, "As17 3d": 0.17, "As2 3d": 0.19, "Ga16 2p": 0.31, "Ga9 2p": 0.41, "Al154 2p": 0.18, "Al221 2p": 0.16}}, {"charge": "−1", "net_spin_moment_mu_B": 0, "Fermi levels at which our DFT code's HSE06 has it lowest of the charges that stayed at the defect, in eV over the valence edge of GaAs where that layer comes nearest, in a gap of 1.25 eV": [1.09, 1.25], "place": "0.7 Å into the GaAs from interface 2", "new_bonds_angstrom": {"O125–Al217": 2.25}, "atoms_with_a_hole": [{"atom": "As3", "which": "0.0 Å from the defect's centre", "place": "0.7 Å into the GaAs from interface 2", "bonds_angstrom": {"Ga11": 2.403, "Ga12": 2.417, "Al184": 2.683}, "bond_angles_degrees": [98, 116, 129], "iao_charge": -0.37, "As 3d shift, eV": {"HSE06": -1.1, "r²SCAN": -1.08, "PBEsol": -1.01}, "parts_of_PBEsol's_shift_eV": {"initial_state": -1.06, "final_state": 0.05}, "change_eV": {"HSE06": -1.09, "r²SCAN": -1.08, "PBEsol": -0.92}, "parts_of_PBEsol's_change_eV": {"initial_state": -0.69, "final_state": -0.23}, "size_check_eV": -0.03}, {"atom": "As6", "which": "4.8 Å from the defect's centre", "place": "0.7 Å into the GaAs from interface 2", "bonds_angstrom": {"Ga9": 2.392, "Ga16": 2.477, "Al180": 2.565}, "bond_angles_degrees": [102, 114, 122], "iao_charge": -0.33, "As 3d shift, eV": {"HSE06": -0.93, "r²SCAN": -0.92, "PBEsol": -0.85}, "parts_of_PBEsol's_shift_eV": {"initial_state": -0.87, "final_state": 0.02}, "change_eV": {"HSE06": -0.21, "r²SCAN": -0.19, "PBEsol": -0.16}, "parts_of_PBEsol's_change_eV": {"initial_state": -0.2, "final_state": 0.04}, "size_check_eV": -0.02}], "near_atoms_angstrom": {"As3": [0.0, 0.0, 0.0], "Ga11": [-1.45, 1.07, 1.59], "Ga12": [1.06, -1.57, 1.5], "Al184": [-0.56, -0.9, -2.47], "O208": [-0.57, 0.99, -2.78], "O125": [1.35, -0.8, -2.58], "Al221": [1.33, 1.07, -2.55], "O196": [-0.51, -2.75, -2.27], "Al154": [2.33, -2.14, -1.84], "O116": [1.36, 2.84, -2.07], "O215": [-2.38, -1.13, -2.74], "As2": [1.97, -3.45, 0.2], "As20": [2.62, -0.22, 3.0], "O227": [3.24, 1.15, -2.07], "As19": [-0.2, 2.54, 3.18], "As8": [-2.64, 3.08, 0.51], "As24": [-3.04, -0.23, 3.0], "As6": [-3.34, -3.47, 0.0]}, "PBEsol's initial-state changes of the near atoms' lines, with no hole, eV": {"As3 3d": -0.69, "Ga11 2p": -0.32, "Ga12 2p": -0.32, "Al184 2p": -0.31, "O208 1s": -0.34, "O125 1s": -0.16, "Al221 2p": -0.24, "O196 1s": -0.26, "Al154 2p": -0.16, "O116 1s": -0.36, "O215 1s": -0.27, "As2 3d": -0.16, "As20 3d": -0.26, "O227 1s": -0.26, "As19 3d": -0.25, "As8 3d": -0.19, "As24 3d": -0.15}}], "agreement_of_the_functionals_on_the_changes": {"margin": 0.1, "all methods": {"on_each_atom's_sign": {"agree": 4, "disagree": 0}, "on_each_pair's_order": {"agree": 6, "disagree": 0}}, "r²SCAN against HSE06": {"on_each_atom's_sign": {"agree": 4, "disagree": 0}, "on_each_pair's_order": {"agree": 6, "disagree": 0}, "mean_difference": -0.02, "mean_absolute_difference_as_percent_of_the_mean_size": 4.5, "mean_absolute_difference_in_changes_between_atoms_as_percent_of_their_mean_size": 3.8}, "PBEsol against HSE06": {"on_each_atom's_sign": {"agree": 4, "disagree": 0}, "on_each_pair's_order": {"agree": 6, "disagree": 0}, "mean_difference": -0.0125, "mean_absolute_difference_as_percent_of_the_mean_size": 15.9, "mean_absolute_difference_in_changes_between_atoms_as_percent_of_their_mean_size": 15.5}}, "median minutes for one hole on 32 CPUs, with each functional starting from the last one's orbitals": {"PBEsol": 4.6, "r²SCAN": 6.0, "HSE06": 30.7}, "run_times": ["single points of the ground state in VASP, in PBEsol, then r²SCAN, then HSE06, 3 runs (241 to 242 atoms): 3,259 to 5,485 s each on 32 vCPUs (AMD EPYC, Intel Xeon).", "single points with a core hole in VASP, in PBEsol, then r²SCAN, then HSE06, 7 runs (241 to 242 atoms): 1,793 to 3,224 s each on 32 vCPUs (AMD EPYC, Intel Xeon)."]}